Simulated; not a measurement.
{"formula": "La2CuO4", "space_group": "I4/mmm", "property": "surface energy and band edges", "of": {"face": "(1 0 1)", "terminations": ["CuO, with O at 0.95 Å beneath it as cut", "O, with La at 0.39 Å beneath it as cut"]}, "method": {"name": "r²SCAN on a slab", "program": "dft", "known_error": "We haven't tested such a face's values against measurement."}, "notes": ["The slab was started in the crystal's magnetic order, and no other was tried at the face.", "The surface stress is rough: in our test on one face of a metal, it went from 0.8 to 1.9 N/m with the mesh and the thickness.", "The moments are sizes, for each element's outermost atoms, however deep those lie. Each is within a sphere whose radius is about 0.4 of its atom's shortest bond, so a change in that bond at the face changes the value by that alone.", "The cut breaks 15.1 La–O (2.37 to 2.74 Å) and 3.8 Cu–O (2.00 Å) bonds per nm², for the two new faces together.", "The slab's two sides differ, so its energy and stress are their means, and any pair of numbers is in the order of the terminations.", "The slab's atoms weren't shaken in DFT, so any distortion that orders the orbitals at the face may have been missed. In our tests with a U on six faces whose ions have a choice of orbitals, shaking lowered two surface energies, by 12 and 23%.", "The slab is bare and stoichiometric. A learned potential (PET-OMat) chose its cut and starting positions, from which r²SCAN relaxed it, with its middle held. A reconstruction may have been missed.", "The remaining notes are on the crystal's structure and ground state.", "r²SCAN can choose the wrong magnetic order, or give one to a crystal that really has none."], "caution": "Some of these results are doubtful; see the notes after them.", "structure": {"cell": {"a": 3.991, "c": 12.625}, "sites": [["La", "4e", 0, 0, 0.3515], ["Cu", "2a", 0, 0, 0], ["O", "4c", 0, 0.5, 0], ["O", "4d", 0, 0.5, 0.25]], "relaxed_in": "r²SCAN", "starting_structure": "a calculated one from the Materials Project", "slab": {"atoms": 70, "thickness_A": 19.0, "surface_cell": {"a": 6.91, "b": 7.98, "gamma": 73.2}}}, "values": {"mean_surface_energy_J_per_m2": 0.99, "ionisation_energy_eV": null, "electron_affinity_eV": null, "mean_tensile_surface_stress_averaged_over_directions_N_per_m": 1.6, "outer_atoms_move_out_from_slab_middle_A": [{"Cu": -0.2, "O": -0.13}, {"O": 0.0}], "moment_within_spheres_of_topmost_atoms_μB": [{"Cu": 0.46}, {"Cu": 0.44}], "their_moment_within_spheres_in_the_crystal_μB": [{"Cu": 0.48}, {"Cu": 0.48}]}, "ground_state": {"method": "r²SCAN", "program": "dft", "energy_above_hull_meV_per_atom": 0, "magnetic_order": "antiferromagnetic"}, "notes_on_the_results": {"notes": ["Once relaxed, the slab seems to have an electric field inside, which tilts its levels from one face to the other. So its levels are unreliable, and aren't given as values.", "The slab has next to no gap. That may be because its faces have states of their own or charge passes between them, but also because its d or f electrons have filled other orbitals than in the crystal, so all its values are doubtful.", "The remaining notes are on the crystal's structure and ground state.", "Without a U, the gap in r²SCAN of a compound with moments on an open d shell can be several times too narrow."]}, "run_times": {"this_property": ["The learned potential PET-OMat, first guess at the structure, which DFT may not use (14 atoms): 9 s on 4 vCPUs (Intel Xeon).", "The learned potential PET-OMat, screening and relaxations of candidate slabs, 4 runs: from 47 s (at most 96 atoms, 1 face) to 3.5 min (at most 200 atoms, 3 faces) on 16 vCPUs, summing to 8.4 min.", "r²SCAN relaxation in a fixed cell, 6 runs (spin-polarised, cell with vacuum): from 2.5 min (28 atoms, 16 k-points, 5 steps) to 36 min (42 atoms, 49 k-points, 3 steps) on 16 vCPUs (AMD EPYC), summing to 97 min.", "r²SCAN relaxation in a fixed cell (42 atoms, 16 k-points, spin-polarised, cell with vacuum, 4 steps): 11 min on 32 vCPUs (AMD EPYC).", "r²SCAN single point, 14 runs (spin-polarised): from 36 s (14 atoms, 192 k-points) to 32 min (70 atoms, 20 k-points, cell with vacuum) on 16 vCPUs, summing to 2.1 h.", "r²SCAN single point (70 atoms, 56 k-points, spin-polarised, cell with vacuum): 11 min on 32 vCPUs (AMD EPYC).", "r²SCAN single point (14 atoms, 150 k-points, spin-polarised): 91 s on 4 vCPUs (Intel Xeon).", "r²SCAN single point with band energies, 3 runs (spin-polarised, cell with vacuum): from 14 min (84 atoms, 16 k-points, bands at 20 k-points) to 27 min (42 atoms, 100 k-points, bands at 38 k-points) on 16 vCPUs (AMD EPYC), summing to 56 min.", "r²SCAN single point with band energies, 2 runs (14 atoms, bands at 1 k-point, spin-polarised): 18 s (36 k-points) and 28 s (90 k-points) on 4 vCPUs (AMD EPYC).", "HSE06 single point with band energies (14 atoms, 36 k-points, bands at 5 k-points, spin-polarised): 3.0 min on 16 vCPUs (Intel Xeon).", "HSE06 single point, unfinished (56 atoms, 6 k-points, spin-polarised, cell with vacuum): 5.0 h on 16 vCPUs (AMD EPYC).", "HSE06 single point, with its SCF unconverged (42 atoms, 9 k-points, spin-polarised, cell with vacuum): 7.4 min on 16 vCPUs (AMD EPYC).", "HSE06 single point, 2 runs (spin-polarised, cell with vacuum): 70 min (28 atoms, 16 k-points) and 3.3 h (42 atoms, 9 k-points) on 16 vCPUs (AMD EPYC).", "r²SCAN relaxation in a fixed cell, with its SCF unconverged (42 atoms, 16 k-points, spin-polarised, cell with vacuum): 12 min on 16 vCPUs (AMD EPYC).", "Together these used 246 vCPU-hours.", "These runs were for 3 cuts of its faces together."]}}